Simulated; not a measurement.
{"formula": "CaNiRuP2", "space_group": "I-4m2", "property": "Mössbauer parameters", "of": {"nucleus": "99Ru"}, "method": {"name": "r²SCAN", "program": "dft", "known_error": "In our tests its isomer shifts missed 11 measured ones by 0.06 mm/s on average, of a range of 1.9."}, "notes": ["The parameters are for atoms at rest. Velocities are for the γ ray of 89.4 keV. The coupling is eQVzz, for the excited level's tabulated quadrupole moment Q of +231 mb (Stone, IAEA, INDC(NDS)-0833, 2021).", "The hyperfine field rests on the calculated magnetic order, leaves out its orbital and dipolar parts, which can be as large, and isn't given as a value. In our tests on two oxides, with parallel spins, it was 0.9 and 2.9 times the measured one.", "The isomer shift is against Ru metal, from the density at the nucleus by a straight line that is fitted to the measured shifts of 11 sites. Four of those are complex ions, which we calculated in salts of our own choice. We haven't compared this nucleus's calculated couplings with measured ones.", "The gradients are those of the magnetic state, whose order, uneven filling of the orbitals or slight distortion can give a site a gradient or an asymmetry that the structure's symmetry forbids.", "The gradient at Ru depends on how its open d shell is filled, which spin–orbit coupling, left out here, can change. In our tests on four salts of Fe with nearly degenerate d orbitals, the splittings were mostly 1.6 to 3 times too large."], "caution": "The crystal's structure or ground state is in some doubt; see the notes after the results.", "values": {"sites": {"Ru": {"isomer_shift_mm_per_s": -0.4, "quadrupole_coupling_mm_per_s": -0.18, "Vzz_1e21_V_per_m2": -2.28, "asymmetry": 0, "Vzz_axis": "along c", "contact_hyperfine_field_T": null}}}, "structure": {"cell": {"a": 3.914, "c": 9.806}, "sites": [["Ca", "2a", 0, 0, 0], ["Ni", "2c", 0, 0.5, 0.25], ["Ru", "2d", 0, 0.5, 0.75], ["P", "4e", 0, 0, 0.3764]], "relaxed_in": "r²SCAN", "starting_structure": "a calculated one from the Open Quantum Materials Database"}, "ground_state": {"method": "r²SCAN", "program": "dft", "energy_above_hull_meV_per_atom": 86, "magnetic_order": "antiferromagnetic"}, "notes_on_the_results": {"notes": ["At Ru the calculation gives a contact hyperfine field of size 0.6 T.", "By Löwdin's projections, Ru's d orbitals hold 7.57 electrons, and dxy + dx²−y² − (dxz + dyz)/2 − dz² is −0.08, with z along the axis of Vzz. These counts move charge from anions to cations, so they compare only between sites with like neighbours, and to about 0.03 electron. A positive imbalance makes Vzz more positive, but uneven p orbitals, which aren't counted, often outweigh it.", "The remaining notes are on the crystal's structure and ground state.", "DFT often gives a metal weak moments that the real one lacks, so this one's may not be real."]}, "run_times": {"this_property": ["r²SCAN single point with electric field gradients, 2 runs (10 atoms, spin-polarised): 26 s (1,280 k-points) and 1.7 min (2,700 k-points) on 16 vCPUs.", "r²SCAN single point (10 atoms, 600 k-points, spin-polarised): 36 s on 16 vCPUs (Intel Xeon).", "Together these used 43 vCPU-minutes."]}}